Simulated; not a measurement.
{"formula": "BaCu2SiSe3S", "space_group": "P1", "property": "electronic permittivity and Born charges", "method": {"name": "HSE06 perturbation theory, with the ions held, on the structure from r²SCAN+rVV10", "program": "dft", "known_error": "In our tests of HSE06 on 19 crystals without moments, the electronic permittivity was typically 2% from the measured one, and at worst 35% too low."}, "notes": ["The indices and the reflectance, at normal incidence, hold well below the gap and above the vibrations, and the polarisability is by Clausius and Mossotti's relation. A single permittivity is a mean over directions, and the single index and the reflectance follow from the mean electronic permittivity. The principal indices are listed lowest first, and the birefringence is their spread.", "Tensors have x along a and y in the plane of a and b, and a Born tensor is that of the atom at its site's listed position, with a row for each direction of the field. An element's sites are numbered in the structure's order.", "The structure's stability wasn't tested in HSE06.", "The remaining notes are on the crystal's structure and ground state.", "r²SCAN+rVV10 puts Cu's and Ag's filled d levels too high, so such a compound's gap is typically 0.6 to 1.1 eV too narrow, and can close."], "caution": "Some of these results are doubtful; see the notes after them.", "values": {"electronic_permittivity": 5.82, "refractive_index": 2.41, "principal_refractive_indices": [2.197, 2.492, 2.533], "birefringence": 0.336, "reflectance_below_the_gap": 0.171, "electronic_polarisability_Å3_per_formula_unit": 28.2, "electronic_permittivity_tensor": [[6.33, -0.1, -0.01], [-0.1, 6.3, 0.03], [-0.01, 0.03, 4.83]], "born_charges_e": [{"site": "Ba", "mean": 2.76, "tensor": [[2.19, -0.06, -0.02], [-0.05, 2.81, -0.03], [-0.01, -0.14, 3.29]]}, {"site": "Cu1", "mean": 0.83, "tensor": [[0.88, 0, 0.17], [-0.01, 1.11, -0.04], [0.09, 0.02, 0.5]]}, {"site": "Cu2", "mean": 0.7, "tensor": [[0.8, -0.06, 0], [-0.08, 1.01, 0.23], [-0.03, 0.16, 0.29]]}, {"site": "Si", "mean": 2.69, "tensor": [[3.18, -0.13, -0.07], [-0.11, 2.92, -0.34], [0.02, -0.09, 1.97]]}, {"site": "Se1", "mean": -1.75, "tensor": [[-1.78, 0.46, 0.45], [0.4, -1.82, 0.18], [0.12, 0.04, -1.63]]}, {"site": "Se2", "mean": -1.67, "tensor": [[-1.69, 0.4, 0.32], [0.35, -2.11, -0.05], [0.33, -0.01, -1.22]]}, {"site": "Se3", "mean": -1.66, "tensor": [[-1.63, -0.3, -0.25], [-0.19, -2.08, -0.11], [-0.32, -0.03, -1.25]]}, {"site": "S", "mean": -1.91, "tensor": [[-1.94, -0.31, -0.59], [-0.31, -1.85, 0.16], [-0.21, 0.04, -1.93]]}]}, "structure": {"cell": {"a": 6.351, "b": 6.191, "c": 6.464, "alpha": 78.85, "beta": 61.42, "gamma": 59.36}, "sites": [["Ba", "1a", 0, 0, 0], ["Cu", "1a", 0.4793, 0.2939, 0.5899], ["Cu", "1a", 0.3563, 0.7607, 0.3966], ["Si", "1a", -0.0136, 0.5081, 0.516], ["Se", "1a", 0.3698, 0.4806, 0.1876], ["Se", "1a", 0.5993, 0.852, 0.513], ["Se", "1a", 0.9336, 0.1719, 0.5038], ["S", "1a", 0.0267, 0.5196, 0.8213]], "relaxed_in": "r²SCAN+rVV10", "starting_structure": "a calculated one from the Open Quantum Materials Database"}, "ground_state": {"method": "r²SCAN+rVV10", "program": "dft", "energy_above_hull_meV_per_atom": 51, "magnetic_order": "none"}, "notes_on_the_results": {"notes": ["Where the gap without exact exchange is narrow or closed, as it is here, HSE06's electronic permittivity can be far off.", "The remaining notes are on the crystal's structure and ground state.", "The crystal's relaxation moved far from the starting structure."]}, "run_times": {"this_property": ["HSE06 single point (8 atoms, 4×4×4 k-mesh): 23 s on 16 vCPUs (AMD EPYC).", "HSE06 DFPT permittivity and Born charges with their ground state (8 atoms, 4×4×4 k-mesh, further k-points of its own for the field's response): 2.9 min on 32 vCPUs (Intel Xeon).", "Together these used 98 vCPU-minutes."]}}